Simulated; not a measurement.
{"formula": "Ba3MgSb2O9", "space_group": "P6_3/mmc", "property": "relaxed structure and ground state", "method": {"name": "r²SCAN0", "program": "dft", "in_general": "The crystal is relaxed with density functional theory in a plane-wave PAW code, using r²SCAN0, a hybrid of r²SCAN with a quarter of exact exchange, with spin. DFT starts from a learned potential's guess (PET-MAD or PET-OMat) where that lies near the starting structure, and from the starting structure too where the guess goes far. A few collinear magnetic orders are tried wherever a moment survives, and the relaxation keeps the starting symmetry unless such an order lowers it. All this is at 0 K, for perfectly ordered crystals, without zero-point energy, spin–orbit coupling, a Hubbard U or long-range dispersion forces. Here r²SCAN relaxes each crystal first and searches its magnetic orders. r²SCAN0 then relaxes it again on a coarser k-mesh, and its energy is corrected to the usual mesh by the change that r²SCAN shows between the two. In HSE06, where we tested it, that leaves an error of about 2 meV per atom in an insulator, and up to 20 in a metal. Where both functionals give a crystal no moments and a gap of over 0.15 eV, and r²SCAN shows that the coarser mesh displaces its structure, that is corrected in the same way."}, "values": {"volume_Å3_per_atom": 14.06, "density_g_per_cm3": 6.49, "formation_energy_eV_per_atom": -2.545, "band_gap_eV": 6.37, "least_direct_gap_eV": 6.37, "magnetic_order": "none"}, "structure": {"cell": {"a": 5.825, "c": 14.351}, "sites": [["Ba", "2b", 0, 0, 0.25], ["Ba", "4f", "1/3", "2/3", 0.089], ["Mg", "2a", 0, 0, 0], ["Sb", "4f", "1/3", "2/3", 0.6513], ["O", "6h", 0.5197, 0.0394, 0.25], ["O", "12k", 0.1698, 0.3396, 0.584]], "relaxed_in": "r²SCAN0", "starting_structure": "a measured one from the Crystallography Open Database", "before_relaxation": {"space_group": "P6_3/mmc", "cell": {"a": 5.844, "c": 14.409}, "sites": [["Ba", "2b", 0, 0, 0.25], ["Ba", "4f", "1/3", "2/3", 0.0911], ["Mg", "2a", 0, 0, 0], ["Sb", "4f", "1/3", "2/3", 0.6507], ["O", "6h", 0.5192, 0.0384, 0.25], ["O", "12k", 0.1695, 0.339, 0.5839]]}}, "measured": ["Measured at an unlisted temperature: a = 5.844 Å and c = 14.409 Å (Lufaso et al., Chemistry of Materials, 2005; COD 4000604). The relaxed volume is 1.1% smaller. In the measured cell, the relaxed fractional coordinates put every atom within 0.03 Å of its measured place."], "notes_on_the_results": {"notes": ["Relaxed Ba₃MgSb₂O₉: space group P6_3/mmc, 30 atoms in the primitive cell, 14.06 Å³ per atom, 6.49 g/cm³", "Neighbours: Ba1 has 12 O (6 at 2.92 and 6 at 2.93 Å) [BaO₁₂ anticuboctahedron]. Ba2 has 12 O (6 at 2.91 and 6 at 2.98 Å) [BaO₁₂ cuboctahedron]. Mg has 6 O at 2.10 Å [MgO₆ octahedron]. Sb has 6 O (3 at 1.91 and 3 at 2.05 Å) [SbO₆ octahedron, angles 78 to 97°]. O1 has 2 Sb at 2.05 Å (87° apart) and 4 Ba (2 at 2.92 and 2 at 2.98 Å). O2 has 1 Sb at 1.91 Å, 1 Mg at 2.10 Å and 4 Ba (2 at 2.91, 1 at 2.93 and 1 at 2.98 Å). The shortest Sb–Sb distance is 2.83 Å, Ba–Sb 3.45 Å and Ba–Mg 3.59 Å.", "Formation energy: −2.545 eV per atom, from bcc Ba (space group Im-3m), hcp Mg (space group P6_3/mmc), rhombohedral Sb (space group R-3m) and O₂ molecules.", "Magnetism: no moments.", "r²SCAN had relaxed the crystal to 14.33 Å³ per atom.", "Band gap (r²SCAN0): 6.37 eV, direct, at Γ. On this structure r²SCAN's gap is 4.12 eV, and direct."]}, "run_times": {"this_calculation": ["r²SCAN single point, 2 runs (30 atoms): 13 s (18 k-points) and 31 s (32 k-points, spin-polarised) on 4 vCPUs (Intel Xeon).", "r²SCAN single point, 2 runs (30 atoms, 147 k-points): 7 to 13 s each on 16 vCPUs.", "r²SCAN relaxation (30 atoms, 32 k-points, 6 steps): 14 s on 16 vCPUs (Intel Xeon).", "r²SCAN0 relaxation (30 atoms, 18 k-points, 7 steps): 1.7 min on 16 vCPUs (Intel Xeon).", "r²SCAN single point with band energies (30 atoms, 32 k-points, bands at 40 k-points): 9 s on 16 vCPUs (AMD EPYC).", "r²SCAN single point with band energies (30 atoms, 32 k-points, bands at 3 k-points): 14 s on 4 vCPUs (Intel Xeon).", "r²SCAN0 single point with band energies (30 atoms, 32 k-points, bands at 1 k-point): 34 s on 16 vCPUs (AMD EPYC).", "Together these used 52 vCPU-minutes."]}}